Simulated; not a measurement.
{"step": "Al(CH3CH(CH2)CH3)2(CH3)* → Al(CH3CH(CH2)CH3)(CH3)* + CH3CH(CH2)CH3*", "abbreviations": {"CH3CH(CH2)CH3": "isobutyl, C4H9"}, "face": "Al₃Ta(110)", "about": "Part of a network of reactions for the thermal atomic layer deposition of Al3Ta on itself. The slab was cut from the crystal at rev-vdW-DF2's lattice (a = 3.846, c = 8.550 Å), and is 8.1 Å thick, with its lowest 57% of atoms held and Al outermost. In rev-vdW-DF2 it had the lowest surface energy of 23 endings of 9 low-index faces that aren't polar, each in its smallest cell, at chemical potentials midway between those of the film's equilibria with its two neighbouring solids. In rev-vdW-DF2's tests of this slab with Cl, CO and an adatom, a finer k-mesh than the energies' moved an energy of adsorption by up to 0.01 eV (0.7%), a wider cell (where the site was the same) by 0.01 eV (0.6%), and more held layers by 0.04 eV (2.3%), where the percentages are of those energies' mean size.", "method": "Plane-wave PAW DFT in our DFT code. rev-vdW-DF2 made the structures and vibrations, from starts that learned potentials proposed, and r²SCAN+rVV10, optB88-vdW and RPBE are single points on those structures. optB88-vdW is close kin to rev-vdW-DF2, so their agreement shows little, and RPBE has no dispersion, so it binds large fragments too weakly. A star marks what is adsorbed. Each fragment is alone in its cell on a clean face, where a film that grows is crowded and rough. Energies are electronic, with no zero-point energy unless they say so. The slab is Al88Ta24, with its lowest 64 atoms held, in a cell of 1.86 nm² by 27.5 Å, with a dipole correction. Its k-mesh is 2×2 shifted for structures and 3×3 shifted for energies, which are extrapolated from a Gaussian smearing of 0.2 eV. Each energy had a search for lower electronic states. rev-vdW-DF2's also tested for a magnet, and the other methods have spin only where it found one. Wavenumbers are with the slab held still, so by the reduced mass the stretch of a bond to one of its atoms is too low, by up to about half where that atom is much the lighter. Reactants and products are each at their lowest found, and apart, from runs that aren't among those timed here. Free molecules and solids were relaxed in rev-vdW-DF2 too, in cells and meshes of their own, and each method has one cutoff for them and the slab. Atoms count as bonded within 1.22 times the sum of their covalent radii plus 0.1 Å, and hollows of different stacking aren't told apart.", "search": "The learned potential PET-MAD began 18 scans and 40 guesses with the bonds half made, and refined the lowest, which it also tried at 24 other places. Another learned potential climbed from 32 copies of the lowest tops. A second search began from a low pose of Al(CH3CH(CH2)CH3)2(CH3)* that DFT had relaxed, and DFT also tried pulling that apart. DFT tried 4 of the lowest paths, and a lower one may exist. Moves between sites and conformers are taken to be faster than the step. One calculator jumped between all these structures, which is the likely cause of any warning on its trajectory's energy.", "known_errors": ["Against 15 barriers of small molecules on Ru, Rh, Ir and NiAl, derived from measurements (three are those of functionals that match molecular beams, one of them RPBE), the mean absolute error was 0.41 eV (46% of the mean size) in rev-vdW-DF2, 0.50 (55%) in r²SCAN+rVV10, 0.35 (39%) in optB88-vdW and 0.16 (18%) in RPBE. On average rev-vdW-DF2 put the 7 from the gas 0.56 eV (77%) too low, the 5 splittings on the surface 0.29 eV (31%) too low and the 3 recombinations 0.28 eV (22%) too high. In rev-vdW-DF2, 29 differences between them of over 0.2 eV (0.87 on average) were 58% off, and 86% had the right sign. So rev-vdW-DF2 missed our pass mark (0.2 eV and 25%, with differences under 50% off and 85% right in sign). RPBE met it. Trends between faces are barely tested. No measured case had a halogen, a precursor or a large ligand, or was on Mo or a silicide.", "In all 26 whole reactions that were checked against tabulated enthalpies (of metal halides, carbonyls and RuO₄), all four methods put the way from the gaseous precursor to the film too far uphill, by a mean 1.6 to 1.9 eV a molecule (47% to 57% of the mean size). Their spread doesn't show this error, and how it's shared among the steps is unknown.", "A random 162 steps were searched again on PET-MAD alone, about three times as hard and from another seed. In rev-vdW-DF2 its top was over 0.1 eV lower (about 14% of a typical barrier) in 24, and that much higher in 11. Only 10 of the lower ones were converged saddles that lead to the products, and those were at most 0.5 eV lower.", "As a test of the program alone, VASP made r²SCAN+rVV10 single points on the same structures for 1099 steps of smaller fragments without spin. Its barriers differed from our DFT code's by a mean 0.004 eV (0.6% of their mean size), and by at most 0.03."], "outcome": "The top is a saddle that was converged on DFT's forces, with a negative curvature along its mode. DFT relaxations from its two sides gave the structures before and after it. Those could stop at 0.05 eV/Å, so either may be a shelf and no true minimum.", "top_above_the_reactants_eV": {"rev-vdW-DF2": 0.34, "r²SCAN+rVV10": 0.32, "optB88-vdW": 0.34, "RPBE": 0.21, "range": "0.13 eV, 43% of their mean size (0.02 eV without RPBE)"}, "top_above_the_free_molecule_eV": {"rev-vdW-DF2": -1.18, "r²SCAN+rVV10": -1.35, "optB88-vdW": -1.19, "RPBE": 0.26, "range": "1.61 eV, 162% of their mean size (0.17 eV without RPBE)", "signs": "differ, but only by RPBE's"}, "reaction_energy_eV": {"rev-vdW-DF2": 0.17, "r²SCAN+rVV10": 0.24, "optB88-vdW": 0.17, "RPBE": -0.13, "range": "0.37 eV, 208% of their mean size (0.07 eV without RPBE)", "signs": "differ, but only by RPBE's"}, "rates": {"about": "By transition-state theory, at kT/h over the highest in free energy of the top and the two sides, with no tunnelling, diffusion or count of equivalent paths. Where two fragments meet, a constant is per site, and is to be multiplied by both coverages. The adsorbate's atoms vibrate harmonically on a rigid slab, with imaginary modes and those under 50 cm⁻¹ raised to that, which understates the entropy of what is loosely bound.", "°C": [200, 300, 400], "forward": {"rev-vdW-DF2_zero_point_change_to_the_top_eV": 0.0, "rev-vdW-DF2_prefactor_over_the_top_at_300_°C_per_s": "1.7e+12", "log10_rate_constant_per_s": {"rev-vdW-DF2": [8.6, 9.2, 9.7], "r²SCAN+rVV10": [8.8, 9.4, 9.8], "optB88-vdW": [8.6, 9.2, 9.7], "RPBE": [9.9, 10.3, 10.6], "range": [1.3, 1.1, 0.9], "range_without_RPBE": [0.2, 0.2, 0.1]}}, "backward": {"rev-vdW-DF2_zero_point_change_to_the_top_eV": 0.03, "rev-vdW-DF2_prefactor_over_the_top_at_300_°C_per_s": "2.8e+11", "log10_rate_constant_per_s": {"rev-vdW-DF2": [9.4, 9.7, 10.0], "r²SCAN+rVV10": [10.3, 10.5, 10.6], "optB88-vdW": [9.4, 9.8, 10.0], "RPBE": [7.5, 8.2, 8.7], "range": [2.8, 2.3, 1.9], "range_without_RPBE": [0.9, 0.8, 0.6]}}, "from_the_gas": {"about": "Of an ideal gas that is trapped at every collision, and then either leaves or takes this step, on 15 sites a nm².", "collisions_per_site_and_s_at_10_Pa": [6500.0, 5900.0, 5400.0], "log10_chance_per_collision": {"rev-vdW-DF2": [0.0, 0.0, -0.1], "r²SCAN+rVV10": [0.0, 0.0, 0.0], "optB88-vdW": [0.0, 0.0, 0.0], "RPBE": [-11.0, -10.3, -9.9], "range": [11.0, 10.3, 9.9], "range_without_RPBE": [0.0, 0.0, 0.1]}}}, "in_rev-vdW-DF2": {"apart": {"Al(CH3CH(CH2)CH3)2(CH3)*": "Al to 2 Al and 1 Ta; C to 1 Al (×2)", "Al(CH3CH(CH2)CH3)(CH3)*": "Al to 3 Al and 1 Ta; C to 1 Al", "CH3CH(CH2)CH3*": "C to 1 Al"}, "along_the_path": {"before": {"eV_against_the_top_on_the_structures_mesh": -0.06, "parting_Al1–C2_Å": 2.03, "bonded": "Al to 2 Al and 1 Ta; C to 1 Al"}, "top": {"eV_against_the_top_on_the_structures_mesh": 0.0, "parting_Al1–C2_Å": 2.26, "bonded": "Al to 3 Al and 1 Ta; C to 1 Al (×2)"}, "after": {"eV_against_the_top_on_the_structures_mesh": -0.17, "parting_Al1–C2_Å": 3.35, "bonded": "Al to 3 Al and 1 Ta; C to 1 Al (×2)"}}, "at_the_top": {"bonds_to_the_slab_Å": {"Al1–Al(s)": [2.73, 2.81, 3.17], "Al1–Ta(s)": [2.88], "C2–Al(s)": [2.26], "C28–Al(s)": [2.41]}, "own_bonds_Å": {"Al1–C2": 2.26, "C2–C5": 1.55, "C5–C7": 1.53, "C5–C11": 1.53, "Al1–C15": 2.02, "C15–C18": 1.54, "C18–C20": 1.53, "C18–C24": 1.53, "Al1–C28": 2.11}, "bader_charge_e": -0.63, "bader_charges_e": {"Al1": 1.78, "C2": -0.81, "C5": 0.09, "C7": 0.03, "C11": 0.01, "C15": -0.64, "C18": 0.09, "C20": 0.01, "C24": 0.03, "C28": -0.82}, "work_function_eV": {"clean": 4.01, "with_it": 3.8}, "d_band_centre_of_the_bonded_atoms_when_clean_eV": 0.47, "largest_move_of_a_slab_atom_Å": 0.17, "wavenumbers_cm-1": "28 30 44 50 72 84 92 107 116 144 160 185 202 208 237 246 252 261 264 289 309 336 367 387 399 411 431 487 520 570 601 611 651 800 810 894 901 921 928 937 940 991 1005 1046 1056 1142 1145 1156 1172 1184 1195 1213 1293 1298 1303 1310 1341 1342 1356 1361 1367 1376 1386 1399 1429 1432 1435 1436 1446 1448 1450 1454 2784 2851 2862 2877 2892 2906 2915 2917 2922 2923 2925 2928 2965 2971 2983 2988 2990 2992 2997 2998 3000", "structure_Å": "Al1 0.00 0.00 1.61; C2 -0.56 -2.04 2.40; H3 -0.90 -3.04 2.05; H4 -1.51 -1.59 2.74; C5 0.32 -2.35 3.64; H6 0.71 -1.40 4.05; C7 -0.54 -2.99 4.74; H8 -1.37 -2.34 5.03; H9 0.06 -3.20 5.64; H10 -0.96 -3.95 4.39; C11 1.50 -3.25 3.29; H12 2.14 -3.43 4.18; H13 1.15 -4.23 2.93; H14 2.14 -2.81 2.51; C15 -1.28 1.08 2.74; H16 -2.09 0.38 3.04; H17 -1.79 1.83 2.11; C18 -0.77 1.81 4.00; H19 -0.12 1.12 4.59; C20 0.05 3.04 3.64; H21 -0.58 3.78 3.11; H22 0.47 3.54 4.53; H23 0.89 2.80 2.96; C24 -1.94 2.21 4.92; H25 -1.58 2.74 5.82; H26 -2.62 2.89 4.38; H27 -2.51 1.33 5.24; C28 1.94 0.30 2.40; H29 2.67 1.13 2.28; H30 2.53 -0.63 2.45; H31 1.55 0.51 3.41; Ta(s) -0.23 0.23 -1.26; Al(s) -0.42 -2.28 0.16; Al(s) 2.14 1.01 0.10; Al(s) -2.63 -0.58 -0.07"}}, "notes": ["Whatever has over nine atoms other than H is in a wider cell than the rest. Each energy is taken against its own cell's clean slab.", "No barrier was sought between the gas and its adsorbed state."], "doubts": ["Some of these results are doubtful; see the notes after them."], "notes_on_the_results": {"doubts": ["On a rigid slab the saddle has no imaginary mode, so its lowest one is left out of the rates."]}, "run_times": ["a search for a fragment's poses with the learned potential PET-MAD (143 atoms): 1,521 s on 16 vCPUs (Intel Xeon).", "a search for a step's saddles with the learned potential PET-MAD, 2 runs (143 atoms): 1,751 to 3,413 s each on 16 vCPUs (AMD EPYC, Intel Xeon).", "rev-vdW-DF2 search for a saddle and its ends in our DFT code, with the learned potential PET-MAD choosing the steps, 6 runs (143 atoms): 456 to 7,635 s each on 16 vCPUs (AMD EPYC, Intel Xeon).", "rev-vdW-DF2 relaxation of a slab in our DFT code (112 atoms): 74 s on 16 vCPUs (AMD EPYC).", "rev-vdW-DF2 single point on a slab in our DFT code, with a search for lower electronic states, 3 runs (112 to 143 atoms): 42 to 577 s each on 16 vCPUs (AMD EPYC).", "r²SCAN+rVV10 single point on a slab in our DFT code, with a search for lower electronic states, 2 runs (112 to 143 atoms): 224 to 257 s each on 16 vCPUs (AMD EPYC).", "optB88-vdW single point on a slab in our DFT code, with a search for lower electronic states, 2 runs (112 to 143 atoms): 93 to 103 s each on 16 vCPUs (AMD EPYC).", "RPBE single point on a slab in our DFT code, with a search for lower electronic states, 2 runs (112 to 143 atoms): 89 to 96 s each on 16 vCPUs (AMD EPYC, Intel Xeon).", "searches for saddles and their ends with a learned potential, and not DFT (143 atoms): 55 s on one shared H100.", "rev-vdW-DF2 force constants of an adsorbate by finite differences in our DFT code, 6 runs (143 atoms): 794 to 1,810 s each on 16 vCPUs (AMD EPYC, Intel Xeon)."]}